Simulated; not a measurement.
{"material": "LaOs₂ on Si(110)", "family": "metallic compounds on silicon and germanium", "design": {"semiconductor": "Si", "face": "(110)", "contact": "LaOs2"}, "name": "LaOs₂ on Si(110)", "semiconductor": "Si", "semiconductor_face": "(110)", "contact": "LaOs2", "contact_structure": "relaxed from COD 1537874", "contact_space_group": "Fd-3m", "spin": "none, so any magnetic order is left out", "terminating_element": null, "segregated_element": null, "method": "Periodic cells of alternating semiconductor and contact, each with two interfaces and its own orientation of the contact, which takes the strain. The learned potential PET-MAD chose each cell's endings and arrangement. Our DFT code then relaxed all but the semiconductor's middle in r²SCAN (PAW, 480 eV). A barrier joins r²SCAN's Fermi level to the bulk's HSE06 band edges through the electrostatic potential in that middle, with spin–orbit coupling in the valence edge. It and the interface energy are means of the cell's two interfaces. The interface energy is against the bulk semiconductor and the strained contact, whose strain energy is the learned potential's, at the chemical potentials given, which are in the middle of any range that is left free, and against the pure element for any added atoms. That with no reservoir has each cell at the potentials that favour it least, of those that the two crystals allow. A relaxation has settled once its forces are under 0.12 eV/Å and the next step promises under 0.03 eV, or once they are under 0.35 eV/Å and two steps have gained under 0.03 eV.", "check_against_measurements": {"summary": "This method failed its comparison with measurements on such contacts. Against published barriers of 12 compound contacts on Si and Ge, half of them sputtered nitrides and most with one reading, it was 0.30 eV off (root mean square). The difference between two contacts was 0.36 eV off, which is worse than the 0.26 eV of predicting none, and had the right sign in only 7 of 18 pairs that differ by 0.2 eV or more. Three of the nitrides, including the worst miss, had an amorphous layer at the interface, which the calculation lacks, but it fails without them too. SiGe and interface energies are unchecked. So these values are this method's, and aren't known to be a real contact's.", "properties": {}}, "notes": ["every interface is clean and at 0 K; the search lets the outer 3 to 4 Å of each crystal mix, which for a reactive metal can take up most or all of the contact, as that may be only 11 Å thick", "the search is short and can miss the lowest arrangement, and the barriers have no image lowering or band bending", "the k-mesh is shifted to leave out the zone's centre, so states at a band's very edge aren't sampled; a negative barrier means that the Fermi level lies in the band, and its size is rough", "VASP supplied the band edges' small steps from the k-mesh to the true extrema, and the spin–orbit shift"], "caution": "Some of these results are doubtful; see the notes after them.", "electron_barrier_eV": 0.44, "hole_barrier_eV": 0.67, "hse06_band_gap_eV": 1.12, "interface_energy_J_per_m2": -1.12, "interface_energy_with_no_reservoir_J_per_m2": -1.08, "values_are": "means over the cells", "cells_without_a_result": 0, "barrier_standard_error_eV": 0.24, "barrier_standard_error_is": "from these cells' scatter", "chemical_potentials_against_the_elements_eV": {"Si": 0.0, "La": -0.05, "Os": -0.02}, "cells": [{"contact_face": "(110)", "contact_strains_percent": [-0.4, -0.4], "area_angstrom2": 41.8, "formula": "La14Os18Si52", "electron_barrier_eV": 0.69, "hole_barrier_eV": 0.43, "interface_energy_J_per_m2": -1.15, "rough_electron_barriers_at_the_semiconductors_upper_and_lower_faces_from_the_field_in_its_middle_eV": [0.49, 0.89], "depth_of_the_deepest_atom_whose_bonding_differs_from_the_bulks_angstrom": 3.9, "k_mesh": [6, 4, 1], "largest_force_eV_per_angstrom": 0.111, "relaxation_settled": true, "thickest_mixed_layer_angstrom": 3.4, "contact_atoms": 32, "contact_atoms_over_3.6_angstrom_from_the_semiconductors": 16, "structure_from_the_learned_potential": {"lattice_angstrom": [[0.0, 5.44, 0.0], [-7.693, 0.0, 0.0], [-0.058, 0.971, 40.463]], "species": ["Os", "La", "La", "Os", "Os", "Os", "La", "Os", "La", "Os", "Si", "Si", "Si", "Si", "Si", "Si", "La", "La", "Si", "Si", "Si", "Si", "Si", "Si", "Si", "Si", "Si", "Si", "Si", "Si", "Si", "Si", "Si", "Si", "Si", "Si", "Si", "Si", "Si", "Si", "Si", "Si", "Si", "Si", "Si", "Si", "Si", "Si", "Si", "Si", "Si", "Si", "Si", "Si", "Si", "Si", "Si", "Si", "La", "La", "Si", "Si", "Si", "Si", "Si", "Si", "Os", "La", "Os", "La", "Os", "Os", "Os", "La", "La", "Os", "Os", "Os", "Os", "La", "La", "Os", "Os", "Os"], "cartesian_positions_angstrom": [[-4.153, 4.011, -18.561], [-7.131, 5.451, -18.433], [-1.288, 2.774, -18.368], [-4.171, 1.483, -18.389], [-2.389, 5.566, -17.164], [-6.163, 2.627, -17.156], [-5.256, 5.335, -15.858], [-0.409, 1.372, -15.643], [-3.231, 2.772, -15.512], [-0.349, 4.097, -14.948], [-2.25, 5.502, -14.762], [-6.176, 2.607, -14.729], [-7.096, 0.443, -13.519], [-0.864, 2.31, -13.391], [-4.023, 0.464, -13.186], [-2.85, 2.046, -11.954], [-5.694, 3.642, -11.892], [-1.702, 4.65, -11.773], [-1.978, 1.361, -9.69], [-5.653, 1.436, -9.671], [-7.547, 0.07, -9.63], [-3.884, 5.334, -9.617], [-1.925, 2.749, -7.752], [0.015, 4.107, -7.737], [-5.759, 2.718, -7.699], [-3.853, 4.09, -7.652], [-5.775, 1.367, -5.772], [-1.908, 1.369, -5.805], [-3.842, 0.017, -5.753], [0.004, -0.012, -5.779], [-3.846, 4.08, -3.846], [0.0, 4.08, -3.846], [-1.923, 2.72, -3.846], [-5.77, 2.72, -3.846], [-1.923, 1.36, -1.923], [-5.77, 1.36, -1.923], [0.0, 0.0, -1.923], [-3.846, 0.0, -1.923], [0.0, 4.08, 0.0], [-3.846, 4.08, 0.0], [-5.77, 2.72, 0.0], [-1.923, 2.72, 0.0], [-5.77, 1.36, 1.923], [-1.923, 1.36, 1.923], [-3.846, 0.0, 1.923], [0.0, 0.0, 1.923], [-3.846, 4.08, 3.846], [0.0, 4.08, 3.846], [-1.923, 2.72, 3.846], [-5.77, 2.72, 3.846], [-1.924, 1.35, 5.817], [-5.78, 1.349, 5.76], [0.002, -0.027, 5.791], [-3.865, 0.018, 5.732], [-1.958, 2.842, 7.698], [-3.92, 4.11, 7.634], [-5.726, 2.511, 7.784], [-7.587, 4.002, 7.67], [-1.703, 0.22, 9.547], [-5.729, -0.992, 10.086], [-2.876, 3.012, 10.022], [-0.917, 3.344, 11.438], [-4.038, 1.368, 11.154], [-7.232, 1.409, 11.573], [-6.285, 3.562, 12.865], [-2.313, 1.024, 12.746], [-0.439, -0.369, 13.037], [-3.307, 3.73, 13.53], [-0.524, 2.337, 13.709], [-5.327, 0.888, 13.865], [-6.228, 3.605, 15.254], [-2.454, 1.066, 15.194], [-4.23, 2.45, 16.447], [-1.362, 3.748, 16.408], [-7.195, 0.947, 16.46], [-4.203, -0.458, 16.554], [-2.379, 0.958, 17.864], [-6.288, 3.693, 17.915], [-0.356, 2.299, 19.228], [-3.254, 3.653, 19.247], [-5.207, 1.004, 19.242], [-0.413, -0.259, 19.278], [-6.277, 3.756, 20.619], [-2.388, 0.915, 20.641]]}, "structure_relaxed_in_r2scan": {"lattice_angstrom": [[0.0, 5.44, 0.0], [-7.693, 0.0, 0.0], [0.025, 1.131, 40.47]], "species": ["Os", "La", "La", "Os", "Os", "Os", "La", "Os", "La", "Os", "Si", "Si", "Si", "Si", "Si", "Si", "La", "La", "Si", "Si", "Si", "Si", "Si", "Si", "Si", "Si", "Si", "Si", "Si", "Si", "Si", "Si", "Si", "Si", "Si", "Si", "Si", "Si", "Si", "Si", "Si", "Si", "Si", "Si", "Si", "Si", "Si", "Si", "Si", "Si", "Si", "Si", "Si", "Si", "Si", "Si", "Si", "Si", "La", "La", "Si", "Si", "Si", "Si", "Si", "Si", "Os", "La", "Os", "La", "Os", "Os", "Os", "La", "La", "Os", "Os", "Os", "Os", "La", "La", "Os", "Os", "Os"], "cartesian_positions_angstrom": [[-4.192, 4.118, -18.52], [-7.104, 5.521, -18.481], [-1.271, 2.868, -18.393], [-4.212, 1.586, -18.522], [-2.29, 5.655, -17.163], [-6.172, 2.722, -17.097], [-5.226, 5.469, -15.926], [-0.419, 1.485, -15.576], [-3.25, 2.901, -15.626], [-0.386, 4.257, -14.844], [-2.306, 5.643, -14.742], [-6.198, 2.787, -14.691], [-7.031, 0.641, -13.51], [-0.945, 2.387, -13.409], [-4.13, 0.572, -13.189], [-2.907, 2.085, -11.902], [-5.71, 3.722, -11.805], [-1.757, 4.705, -11.763], [-2.0, 1.34, -9.648], [-5.672, 1.456, -9.697], [-7.559, 0.057, -9.655], [-3.913, 5.334, -9.623], [-1.929, 2.749, -7.732], [0.012, 4.108, -7.741], [-5.771, 2.702, -7.695], [-3.867, 4.074, -7.659], [-5.781, 1.356, -5.765], [-1.913, 1.358, -5.795], [-3.844, 0.009, -5.76], [-0.003, -0.021, -5.78], [-3.846, 4.08, -3.846], [0.0, 4.08, -3.846], [-1.923, 2.72, -3.846], [-5.77, 2.72, -3.846], [-1.923, 1.36, -1.923], [-5.77, 1.36, -1.923], [0.0, 0.0, -1.923], [-3.846, 0.0, -1.923], [0.0, 4.08, 0.0], [-3.846, 4.08, 0.0], [-5.77, 2.72, 0.0], [-1.923, 2.72, 0.0], [-5.77, 1.36, 1.923], [-1.923, 1.36, 1.923], [-3.846, 0.0, 1.923], [0.0, 0.0, 1.923], [-3.846, 4.08, 3.846], [0.0, 4.08, 3.846], [-1.923, 2.72, 3.846], [-5.77, 2.72, 3.846], [-1.913, 1.329, 5.8], [-5.78, 1.368, 5.767], [0.023, -0.04, 5.795], [-3.874, 0.027, 5.733], [-1.954, 2.855, 7.669], [-3.919, 4.113, 7.627], [-5.721, 2.486, 7.81], [-7.562, 4.009, 7.695], [-1.68, 0.274, 9.461], [-5.699, -0.921, 10.063], [-2.836, 3.053, 10.014], [-0.902, 3.478, 11.413], [-4.098, 1.47, 11.095], [-7.071, 1.668, 11.507], [-6.204, 3.851, 12.867], [-2.276, 1.286, 12.641], [-0.39, -0.116, 12.854], [-3.227, 3.984, 13.655], [-0.432, 2.546, 13.603], [-5.221, 1.123, 13.911], [-6.148, 3.837, 15.217], [-2.309, 1.278, 15.124], [-4.176, 2.598, 16.504], [-1.293, 3.969, 16.428], [-7.117, 1.196, 16.491], [-4.203, -0.187, 16.554], [-2.288, 1.23, 17.816], [-6.154, 3.929, 17.897], [-0.351, 2.597, 19.242], [-3.207, 3.918, 19.228], [-5.169, 1.226, 19.246], [-0.426, -0.048, 19.248], [-6.168, 3.931, 20.583], [-2.314, 1.234, 20.719]]}}, {"contact_face": "(100)", "contact_strains_percent": [5.6, -0.4], "area_angstrom2": 62.8, "formula": "La20Os28Si76", "electron_barrier_eV": 0.2, "hole_barrier_eV": 0.92, "interface_energy_J_per_m2": -1.08, "k_mesh": [6, 2, 1], "largest_force_eV_per_angstrom": 0.105, "relaxation_settled": true, "thickest_mixed_layer_angstrom": 3.4, "contact_atoms": 48, "contact_atoms_over_3.6_angstrom_from_the_semiconductors": 26, "structure_from_the_learned_potential": {"lattice_angstrom": [[0.0, 5.44, 0.0], [-11.539, 0.0, 0.0], [0.521, 2.582, 39.163]], "species": ["Os", "Os", "Os", "Os", "La", "La", "Si", "Os", "Os", "Os", "Os", "La", "La", "Si", "Si", "Si", "Si", "La", "La", "Si", "Si", "Si", "Si", "Si", "Si", "Si", "Si", "Si", "Si", "Si", "Si", "Si", "Si", "Si", "Si", "Si", "Si", "Si", "Si", "Si", "Si", "Si", "Si", "Si", "Si", "Si", "Si", "Si", "Si", "Si", "Si", "Si", "Si", "Si", "Si", "Si", "Si", "Si", "Si", "Si", "Si", "Si", "Si", "Si", "Si", "Si", "Si", "Si", "Si", "Si", "Si", "Si", "Si", "Si", "Si", "Si", "Si", "Si", "Si", "La", "Si", "Si", "Si", "Si", "Si", "Si", "La", "Si", "Si", "Si", "Si", "Si", "La", "La", "Os", "Os", "Os", "Os", "La", "La", "Os", "Os", "Os", "Os", "La", "La", "Os", "Os", "Os", "Os", "La", "La", "Os", "Os", "Os", "Os", "La", "La", "Os", "Os", "Os", "Os", "La", "La"], "cartesian_positions_angstrom": [[-7.376, 1.852, -16.514], [-7.408, 4.898, -16.402], [-1.628, 2.025, -16.02], [-1.508, 4.884, -15.904], [-4.618, 0.727, -15.089], [-10.326, 0.804, -14.908], [-2.77, 3.471, -14.384], [-7.06, 3.342, -14.575], [-0.393, 3.563, -13.808], [-9.207, 3.464, -13.433], [-4.865, 3.421, -13.341], [-7.456, 0.576, -12.949], [-1.902, 0.86, -13.022], [0.982, 2.05, -12.05], [-10.697, -0.557, -12.122], [-4.759, 1.877, -11.627], [-4.782, 4.977, -11.639], [-7.594, 3.183, -10.935], [-2.001, 3.646, -11.041], [0.146, 5.307, -9.675], [-1.893, 1.089, -9.634], [-9.779, 1.509, -9.675], [-7.71, 0.314, -9.628], [-5.648, 1.453, -9.425], [-3.926, -0.086, -9.42], [-9.603, 2.783, -7.712], [-1.881, 2.58, -7.74], [-7.717, 4.233, -7.74], [-11.545, 4.029, -7.716], [-5.8, 2.842, -7.598], [-3.794, 3.971, -7.593], [-1.899, 1.338, -5.752], [-9.617, 1.38, -5.797], [-5.778, 1.363, -5.764], [0.006, -0.015, -5.794], [-7.707, 0.032, -5.749], [-3.825, 0.005, -5.759], [0.0, 4.08, -3.846], [-7.693, 4.08, -3.846], [-3.846, 4.08, -3.846], [-9.616, 2.72, -3.846], [-5.77, 2.72, -3.846], [-1.923, 2.72, -3.846], [-9.616, 1.36, -1.923], [-5.77, 1.36, -1.923], [-1.923, 1.36, -1.923], [-7.693, 0.0, -1.923], [-3.846, 0.0, -1.923], [0.0, 0.0, -1.923], [-7.693, 4.08, 0.0], [-3.846, 4.08, 0.0], [0.0, 4.08, 0.0], [-5.77, 2.72, 0.0], [-1.923, 2.72, 0.0], [-9.616, 2.72, 0.0], [-5.77, 1.36, 1.923], [-1.923, 1.36, 1.923], [-9.616, 1.36, 1.923], [-3.846, 0.0, 1.923], [0.0, 0.0, 1.923], [-7.693, 0.0, 1.923], [-3.846, 4.08, 3.846], [0.0, 4.08, 3.846], [-7.693, 4.08, 3.846], [-1.923, 2.72, 3.846], [-9.616, 2.72, 3.846], [-5.77, 2.72, 3.846], [-1.951, 1.277, 5.71], [-9.604, 1.474, 5.861], [-5.76, 1.28, 5.721], [0.021, 0.088, 5.712], [-7.713, 0.05, 5.751], [-3.861, -0.102, 5.806], [-9.592, 3.012, 7.781], [-3.859, 3.794, 7.636], [-5.844, 2.543, 7.664], [-1.859, 2.595, 7.606], [-7.487, 4.194, 7.68], [-0.158, 4.196, 7.588], [-9.604, 0.352, 9.319], [-3.688, 4.967, 9.588], [-6.293, 5.062, 9.692], [-6.985, 1.849, 9.638], [-0.948, 1.914, 9.682], [-1.219, -0.407, 9.67], [-10.416, 3.039, 10.037], [-4.056, 2.152, 10.573], [-6.769, 3.46, 11.459], [-1.277, 3.46, 11.558], [-9.786, 4.594, 12.041], [-9.715, 2.02, 12.073], [-3.96, 4.792, 12.025], [-6.922, 0.713, 12.632], [-1.036, 0.707, 12.691], [-8.209, 3.378, 13.385], [-11.31, 3.343, 13.424], [-5.421, 3.532, 13.47], [-2.566, 3.54, 13.536], [-3.985, 0.877, 14.584], [-9.746, 0.647, 14.753], [-6.79, 4.627, 15.451], [-1.18, 4.634, 15.501], [-6.864, 2.129, 15.54], [-1.09, 2.146, 15.558], [-3.978, 3.508, 16.484], [-9.772, 3.419, 16.474], [-2.366, 0.699, 17.36], [-8.246, 0.728, 17.385], [0.189, 0.715, 17.406], [-5.563, 0.751, 17.306], [-1.087, 3.417, 18.482], [-6.897, 3.447, 18.367], [-9.762, 1.859, 19.226], [-4.036, 1.816, 19.114], [-9.796, 4.819, 19.295], [-3.898, 4.773, 19.292], [-1.086, 0.686, 20.38], [-6.891, 0.663, 20.157], [-11.192, 3.348, 21.368], [-5.119, 3.326, 21.038], [-8.717, 3.359, 21.085], [-2.593, 3.427, 21.27], [-9.756, 0.633, 22.366], [-3.952, 0.641, 22.178]]}, "structure_relaxed_in_r2scan": {"lattice_angstrom": [[0.0, 5.44, 0.0], [-11.539, 0.0, 0.0], [0.604, 2.708, 39.174]], "species": ["Os", "Os", "Os", "Os", "La", "La", "Si", "Os", "Os", "Os", "Os", "La", "La", "Si", "Si", "Si", "Si", "La", "La", "Si", "Si", "Si", "Si", "Si", "Si", "Si", "Si", "Si", "Si", "Si", "Si", "Si", "Si", "Si", "Si", "Si", "Si", "Si", "Si", "Si", "Si", "Si", "Si", "Si", "Si", "Si", "Si", "Si", "Si", "Si", "Si", "Si", "Si", "Si", "Si", "Si", "Si", "Si", "Si", "Si", "Si", "Si", "Si", "Si", "Si", "Si", "Si", "Si", "Si", "Si", "Si", "Si", "Si", "Si", "Si", "Si", "Si", "Si", "Si", "La", "Si", "Si", "Si", "Si", "Si", "Si", "La", "Si", "Si", "Si", "Si", "Si", "La", "La", "Os", "Os", "Os", "Os", "La", "La", "Os", "Os", "Os", "Os", "La", "La", "Os", "Os", "Os", "Os", "La", "La", "Os", "Os", "Os", "Os", "La", "La", "Os", "Os", "Os", "Os", "La", "La"], "cartesian_positions_angstrom": [[-7.318, 1.86, -16.629], [-7.322, 4.878, -16.473], [-1.522, 2.182, -15.997], [-1.525, 4.849, -15.978], [-4.578, 0.76, -15.184], [-10.32, 0.829, -14.941], [-2.817, 3.519, -14.396], [-7.087, 3.301, -14.629], [-0.424, 3.528, -13.741], [-9.199, 3.426, -13.404], [-4.926, 3.414, -13.406], [-7.471, 0.536, -13.079], [-1.878, 0.859, -13.163], [0.936, 2.02, -12.043], [-10.696, -0.531, -12.12], [-4.771, 1.873, -11.691], [-4.776, 4.974, -11.71], [-7.662, 3.165, -11.016], [-2.018, 3.646, -11.113], [0.137, 5.298, -9.701], [-1.91, 1.108, -9.671], [-9.803, 1.491, -9.675], [-7.706, 0.297, -9.662], [-5.641, 1.476, -9.479], [-3.952, -0.099, -9.468], [-9.613, 2.791, -7.719], [-1.896, 2.566, -7.744], [-7.713, 4.235, -7.758], [-11.561, 4.033, -7.718], [-5.794, 2.833, -7.61], [-3.8, 3.981, -7.602], [-1.907, 1.342, -5.755], [-9.616, 1.386, -5.802], [-5.785, 1.362, -5.771], [0.001, -0.012, -5.794], [-7.71, 0.023, -5.756], [-3.829, 0.004, -5.761], [0.0, 4.08, -3.846], [-7.693, 4.08, -3.846], [-3.846, 4.08, -3.846], [-9.616, 2.72, -3.846], [-5.77, 2.72, -3.846], [-1.923, 2.72, -3.846], [-9.616, 1.36, -1.923], [-5.77, 1.36, -1.923], [-1.923, 1.36, -1.923], [-7.693, 0.0, -1.923], [-3.846, 0.0, -1.923], [0.0, 0.0, -1.923], [-7.693, 4.08, 0.0], [-3.846, 4.08, 0.0], [0.0, 4.08, 0.0], [-5.77, 2.72, 0.0], [-1.923, 2.72, 0.0], [-9.616, 2.72, 0.0], [-5.77, 1.36, 1.923], [-1.923, 1.36, 1.923], [-9.616, 1.36, 1.923], [-3.846, 0.0, 1.923], [0.0, 0.0, 1.923], [-7.693, 0.0, 1.923], [-3.846, 4.08, 3.846], [0.0, 4.08, 3.846], [-7.693, 4.08, 3.846], [-1.923, 2.72, 3.846], [-9.616, 2.72, 3.846], [-5.77, 2.72, 3.846], [-1.941, 1.286, 5.725], [-9.602, 1.468, 5.844], [-5.75, 1.311, 5.749], [0.024, 0.084, 5.7], [-7.694, 0.058, 5.746], [-3.852, -0.092, 5.8], [-9.608, 2.98, 7.769], [-3.833, 3.861, 7.652], [-5.819, 2.584, 7.706], [-1.853, 2.608, 7.633], [-7.504, 4.156, 7.648], [-0.162, 4.19, 7.583], [-9.55, 0.279, 9.272], [-3.7, 5.158, 9.548], [-6.354, 5.013, 9.688], [-6.956, 1.851, 9.689], [-0.899, 1.91, 9.71], [-1.205, -0.415, 9.657], [-10.341, 2.987, 10.092], [-4.022, 2.369, 10.58], [-6.857, 3.503, 11.492], [-1.118, 3.532, 11.546], [-9.685, 4.752, 12.056], [-9.654, 1.968, 12.121], [-3.898, 4.977, 12.038], [-6.818, 0.777, 12.695], [-1.009, 0.792, 12.706], [-8.226, 3.4, 13.474], [-11.18, 3.395, 13.454], [-5.4, 3.679, 13.444], [-2.456, 3.692, 13.489], [-3.917, 1.128, 14.543], [-9.698, 0.668, 14.802], [-6.713, 4.828, 15.463], [-1.103, 4.804, 15.467], [-6.806, 2.284, 15.472], [-1.037, 2.292, 15.464], [-3.877, 3.717, 16.469], [-9.714, 3.462, 16.502], [-2.265, 0.93, 17.281], [-8.232, 0.824, 17.329], [0.303, 0.782, 17.447], [-5.4, 0.949, 17.233], [-0.992, 3.564, 18.463], [-6.8, 3.615, 18.266], [-9.665, 2.064, 19.3], [-3.856, 2.058, 19.131], [-9.663, 5.01, 19.28], [-3.847, 5.022, 19.207], [-0.969, 0.81, 20.342], [-6.77, 0.892, 20.064], [-11.169, 3.519, 21.428], [-4.969, 3.578, 20.932], [-8.641, 3.572, 21.081], [-2.443, 3.505, 21.308], [-9.578, 0.825, 22.346], [-3.828, 0.797, 22.116]]}}], "notes_on_the_results": {"notes": ["at hole barriers under 0.25 eV the Fermi level is inside r²SCAN's own valence band, whose holes may hold the barrier up", "in all of its cells the two crystals have mixed, so the interface isn't abrupt: the barrier there is that of the mixed layer found, and not of the contact's own crystal and face, and the interface energy includes the heat of that reaction, as far as this thin cell and short search let it go"]}, "run_times": ["structure search with the learned potential PET-MAD, 3 runs (84 to 160 atoms): 621 to 1,029 s each on 16 vCPUs (AMD EPYC).", "r²SCAN relaxation in our DFT code, 2 runs (84 to 124 atoms): 347 to 702 s each on 16 vCPUs (AMD EPYC).", "r²SCAN single point in our DFT code (84 atoms): 413 s on 16 vCPUs (AMD EPYC).", "r²SCAN single point in our DFT code (124 atoms): 92 s on 16 vCPUs (AMD EPYC)."]}